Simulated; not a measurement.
{"formula": "C13H14FeO5", "space_group": "P-1", "property": "effective masses", "method": {"name": "r²SCAN+rVV10 without spin–orbit coupling or phonons, as the bare bands' conductivity masses, averaged over each edge's carriers at 300 K", "program": "The DFT code and BoltzTraP2 26.3.1"}, "notes": ["A carrier's mass is the harmonic mean over directions.", "The distance to the next band is the least at one k-point, among the states within 0.1 eV of the edge.", "A density-of-states mass gives the effective density of states at 300 K, and can lie under the conductivity mass where a band isn't parabolic.", "Values are capped at 50 mₑ. A heavier mass is only rough, and the interpolation's noise can make it far too light.", "Coordinates of k are in the reciprocal axes of the conventional cell.", "The remaining notes are on the crystal's structure and ground state.", "In a crystal of molecules, the gap in r²SCAN+rVV10 was typically 35 to 45% narrower than by G₀W₀ in our tests."], "values": {"electron_mass_mₑ": 9.3, "electron_masses_by_direction_mₑ": {"at 27° from the normal to the ac plane": 5.5, "at 4° from [111]": 8.9, "at 21° from the normal to the bc plane": 34}, "electron_density_of_states_mass_mₑ": 9.0, "effective_density_of_conduction_states_at_300_K_per_cm3": 6.8e+20, "conduction_bottom_at": "near k = (0.25, 0.44, 0.06)", "distance_to_the_next_conduction_band_eV": 0.01, "hole_mass_mₑ": 16, "hole_masses_by_direction_mₑ": {"at 6° from a": 7.4, "at 12° from [1−11]": 21, "at 23° from b": "over 50"}, "hole_density_of_states_mass_mₑ": 11, "effective_density_of_valence_states_at_300_K_per_cm3": 8.9e+20, "valence_top_at": "zone-boundary point k = (0.5, 0.5, 0)", "distance_to_the_next_valence_band_eV": 0.0}, "structure": {"cell": {"a": 5.992, "b": 7.369, "c": 14.678, "alpha": 78.05, "beta": 89.88, "gamma": 78.69}, "sites": [["Fe", "2i", 0.1358, 0.1479, 0.2318], ["H", "2i", 0.05, 0.2947, 0.5175], ["H", "2i", 0.054, 0.7879, 0.2268], ["H", "2i", 0.1487, 0.3176, 0.6278], ["H", "2i", 0.1701, 0.0908, 0.6023], ["H", "2i", 0.1775, 0.9658, 0.4659], ["H", "2i", 0.1705, 0.387, 0.9601], ["H", "2i", 0.2297, 0.4851, 0.352], ["H", "2i", 0.3243, 0.5075, 0.4625], ["H", "2i", 0.3284, 0.1533, 1.0066], ["H", "2i", 0.427, 0.1645, 0.3761], ["H", "2i", 0.4411, 0.8169, 0.4608], ["H", "2i", 0.3909, 0.9263, 0.7675], ["H", "2i", 0.4686, 0.3448, 0.9889], ["H", "2i", 0.4846, 0.5679, 0.3626], ["C", "2i", 0.0364, 0.8451, 0.8663], ["C", "2i", 0.0635, 0.2321, 0.5921], ["C", "2i", 0.0665, 0.7722, 0.691], ["C", "2i", 0.1587, 0.8524, 0.2659], ["C", "2i", 0.1739, 0.7746, 0.3709], ["C", "2i", 0.2167, 0.3631, 0.1818], ["C", "2i", 0.2919, 0.9019, 0.418], ["C", "2i", 0.313, 0.5713, 0.388], ["C", "2i", 0.3329, 0.2899, 0.9612], ["C", "2i", 0.3546, 0.9046, 0.2213], ["C", "2i", 0.3683, 0.0562, 0.348], ["C", "2i", 0.3855, 0.2651, 0.8648], ["C", "2i", 0.4688, 0.0153, 0.2648], ["O", "2i", 0.1521, 0.8473, 0.9284], ["O", "2i", 0.1913, 0.7177, 0.6385], ["O", "2i", 0.2697, 0.5015, 0.1459], ["O", "2i", 0.2763, 0.3466, 0.7943], ["O", "2i", 0.4195, 0.8677, 0.1345]], "relaxed_in": "r²SCAN+rVV10", "starting_structure": "a measured one from the Crystallography Open Database"}, "ground_state": {"method": "r²SCAN+rVV10", "program": "dft", "energy_above_hull_meV_per_atom": 218, "magnetic_order": "none"}, "notes_on_the_results": {"notes": ["The conduction band comes within 0.02 eV of its bottom at the zone-boundary point k = (0.5, 0.5, 0) too.", "Holes, whose edge lies at the zone-boundary point k = (0.5, 0.5, 0): 7.44 mₑ at 6° from a, 20.7 at 12° from [1−11] and 99 at 23° from b, with a harmonic mean of 15.6. Their density-of-states mass, with all bands and valleys, is 10.8 mₑ. At the edge's own wavevector, the next band lies 0.04 eV lower. Among the states within 0.1 eV of the edge, that vertical distance falls to zero.", "The remaining notes are on the crystal's structure and ground state.", "Its volume ends 6% smaller than in the measured structure from which it began. The calculation leaves out thermal and zero-point expansion."], "on_the_method": {"known_error": "We have no test on crystals of molecules or on bands as narrow as its electrons' and holes', whose masses depend strongly on the functional, and whose real carriers often hop as small polarons."}}, "run_times": {"this_property": ["r²SCAN+rVV10 single point with band energies, 5 runs (66 atoms, 18 k-points): from 9 s (bands at 1 k-point) to 67 s (bands at 320 k-points) on 16 vCPUs, summing to 3.5 min.", "BoltzTraP2, band interpolation and Boltzmann transport (66 atoms, 10 bands, 232 irreducible k-points): 3 s on 4 vCPUs (AMD EPYC).", "Together these used 55 vCPU-minutes."]}}